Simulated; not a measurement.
{"formula": "Na4SnO3", "space_group": "Cc", "property": "dielectric response", "method": {"name": "r²SCAN perturbation theory, at 0 K", "program": "dft", "known_error": "In our tests against measurements, in r²SCAN, electronic permittivities of main-group and closed-shell compounds were typically 4% too high (65 crystals), and static ones under 20 were 4% off (85, mostly measured at room temperature)."}, "notes": ["The indices and the reflectance, at normal incidence, hold well below the gap and above the vibrations, and the polarisability is by Clausius and Mossotti's relation. A single permittivity is a mean over directions, and the single index and the reflectance follow from the mean electronic permittivity. The principal indices are listed lowest first, and the birefringence is their spread.", "Tensors have x along a and y in the plane of a and b, and a Born tensor is that of the atom at its site's listed position, with a row for each direction of the field. An element's sites are numbered in the structure's order.", "The listed frequencies are harmonic, at Γ and transverse, with each degenerate set given once. Stability away from Γ wasn't calculated.", "The static permittivity is for a cell that keeps its shape, so it leaves out any part from a piezoelectric strain.", "The values leave out spin–orbit coupling.", "The remaining notes are on the crystal's structure and ground state.", "The gap in r²SCAN is typically 20 to 30% too narrow, by our tests."], "structure": {"cell": {"a": 5.785, "b": 16.627, "c": 5.852, "beta": 110.08}, "sites": [["Na", "4a", 0, 0.0338, 0], ["Na", "4a", 0.017, 0.4565, 0.0328], ["Na", "4a", 0.0184, 0.2467, 0.0049], ["Na", "4a", 0.4681, 0.3591, 0.0601], ["Sn", "4a", 0.0209, 0.3574, 0.5039], ["O", "4a", 0.222, 0.3396, 0.283], ["O", "4a", 0.2541, 0.4343, 0.7408], ["O", "4a", 0.2773, 0.0623, 0.7907]], "relaxed_in": "r²SCAN", "starting_structure": "a calculated one from the Materials Project"}, "values": {"static_permittivity": 7.81, "electronic_permittivity": 3.48, "ionic_permittivity": 4.33, "refractive_index": 1.87, "principal_refractive_indices": [1.844, 1.864, 1.89], "birefringence": 0.046, "reflectance_below_the_gap": 0.091, "electronic_polarisability_Å3_per_formula_unit": 14.3, "static_permittivity_tensor": [[7.57, 0, 0.23], [0, 7.8, 0], [0.23, 0, 8.08]], "electronic_permittivity_tensor": [[3.44, 0, 0.07], [0, 3.48, 0], [0.07, 0, 3.53]], "born_charges_e": [{"site": "Na1", "mean": 1.13, "tensor": [[1.25, -0.02, 0.1], [-0.02, 1.19, -0.04], [0.15, -0.05, 0.95]]}, {"site": "Na2", "mean": 1.0, "tensor": [[0.76, 0, -0.16], [0, 1.18, -0.04], [-0.2, -0.06, 1.06]]}, {"site": "Na3", "mean": 0.98, "tensor": [[1.08, 0.03, -0.05], [0.07, 0.85, 0.07], [-0.04, 0.04, 1.02]]}, {"site": "Na4", "mean": 1.05, "tensor": [[1.07, 0.02, 0.14], [-0.05, 0.93, 0.04], [0.15, -0.03, 1.15]]}, {"site": "Sn", "mean": 1.35, "tensor": [[1.28, 0.07, -0.07], [0.08, 1.48, -0.07], [-0.13, -0.02, 1.3]]}, {"site": "O1", "mean": -1.81, "tensor": [[-2.26, 0.07, 0.78], [0.37, -1.34, -0.28], [0.81, -0.01, -1.83]]}, {"site": "O2", "mean": -1.84, "tensor": [[-1.53, -0.49, -0.23], [-0.43, -2.1, -0.38], [-0.48, -0.77, -1.91]]}, {"site": "O3", "mean": -1.86, "tensor": [[-1.66, -0.51, -0.53], [-0.26, -2.18, -0.54], [-0.27, -0.74, -1.74]]}], "infrared_active_frequencies_cm-1": [82, 83, 88, 101, 109, 112, 127, 127, 134, 143, 158, 159, 161, 165, 172, 175, 183, 189, 190, 195, 221, 224, 225, 234, 243, 247, 250, 264, 265, 273, 295, 311, 330, 334, 341, 355, 357, 389, 403, 511, 512, 531, 541, 587, 597], "permittivity_that_each_adds": [0.15, 0.02, 0.04, 0.09, 0.15, 0.47, 0.07, 0.28, 0.3, 0.21, 0.01, 0.33, 0.02, 0.07, 0.07, 0.01, 0.02, 0.03, 0.0, 0.02, 0.0, 0.04, 0.01, 0.08, 0.03, 0.02, 0.02, 0.0, 0.19, 0.06, 0.05, 0.12, 0.0, 0.23, 0.01, 0.24, 0.04, 0.12, 0.06, 0.06, 0.27, 0.06, 0.19, 0.03, 0.01], "other_optical_frequencies_cm-1": [], "highest_polar_longitudinal_frequency_cm-1": 610}, "ground_state": {"method": "r²SCAN", "program": "dft", "energy_above_hull_meV_per_atom": 0, "magnetic_order": "none"}, "notes_on_the_results": {"notes": ["Of the 4.33 that the ions add to the mean permittivity, 0.47 comes from the vibration at 112 cm⁻¹ (kinetic energy 66% Na and 24% O). The lowest vibration that adds 0.1 or more is at 82 cm⁻¹ (92% Na), and adds 0.15. The polar vibrations' mean frequency, weighted by what each adds and taken over inverse squares, is 156 cm⁻¹.", "The lowest optical vibration's kinetic energy is 92% Na, and the highest one's 93% O."]}, "run_times": {"this_property": ["r²SCAN DFPT Γ-point phonons, permittivity and Born charges with their ground state (16 atoms, 60 k-points, further k-points of its own for the field's response): 64 s on 16 vCPUs (AMD EPYC)."]}}